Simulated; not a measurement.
{"formula": "Sc8Si3AsTe4", "space_group": "R-3m", "property": "optical response and colour of a metal", "method": {"name": "r²SCAN", "program": "dft", "known_error": "In our tests on 21 metals, its reflectance near 633 nm missed the measured one by 4 percentage points in the median, but by 19 to 28 in copper, TiN and AuAl₂, and in an earlier test by 38 in VN."}, "notes": ["The spectrum is that of independent particles, without local fields or spin–orbit coupling. The free electrons' damping isn't calculated, but taken as 0.1 eV. The transitions between bands are smeared by 0.1 eV, and their lifetimes, which would smooth peaks and dips, are left out.", "A reflectance is a flat surface's at normal incidence, and the colour is that of its mirror reflection in daylight. They and ε are means over polarisations. The film is free-standing and has that mean ε, and the sunlight is AM1.5G. The sphere is far smaller than the wavelength, and a value for a range is a mean over photon energy. The dip is the lowest clear local minimum from 390 to 750 nm, and its place is only rough.", "The lowest plasmon is taken as the first energy at which ε₁ rises through zero with an ε₂ under 2, or under 5 if that zero is sharp. The strongest peak of energy loss can lie far higher."], "structure": {"cell": {"a": 7.992, "c": 20.036}, "sites": [["Sc", "6c", 0, 0, 0.2391], ["Sc", "18h", 0.1647, 0.8353, 0.0949], ["Si", "9d", 0.5, 0, 0.5], ["As", "3b", 0, 0, 0.5], ["Te", "3a", 0, 0, 0], ["Te", "9e", 0.5, 0, 0]], "relaxed_in": "r²SCAN", "starting_structure": "a calculated one from the Alexandria database"}, "values": {"unscreened_plasma_energy_of_free_electrons_eV": 2.75, "least_unscreened_plasma_energy_over_polarisations_eV": 2.43, "polarisation_of_plasmon_and_onset": "across c", "lowest_plasmon_eV": 0.62, "interband_onset_eV": null, "width_of_clear_window_above_plasmon_eV": 0.0, "reflectance_percent": {"450 nm": 39, "550 nm": 38, "633 nm": 45, "650 nm": 46}, "permittivity_at_633_nm": {"ε1": 4.1, "ε2": 14}, "dip_in_reflectance": {"wavelength_nm": 520, "reflectance_percent": 37}, "interband_ε2": {"0.5 eV": 0.71, "0.75 eV": 3.3, "1 eV": 9.7, "1.25 eV": 14, "1.5 eV": 17, "2 eV": 14, "3 eV": 11, "5 eV": 7.9}, "colour_CIELAB": {"L*": 69, "a*": 6, "b*": 1, "C*": 6}, "sunlight_absorbed_by_an_opaque_piece_percent": 58, "daylight_through_a_10_nm_film_percent": 37, "width_of_hyperbolic_range_eV": 0.0, "absorption_of_a_small_sphere_in_water_um2_per_um3": {"400 to 700 nm": 15, "700 to 1350 nm": 4.5}, "mean_interband_ε2_from_800_to_2500_nm": 9.4}, "ground_state": {"method": "r²SCAN", "program": "dft", "energy_above_hull_meV_per_atom": 25, "magnetic_order": "none"}, "notes_on_the_results": {"notes": ["The free electrons' plasma energy is 2.75 eV (2.9 across c and 2.4 along c). The plasmon is given for light polarised across c, where the crystal conducts best. With the transitions between bands, the lowest plasmon lies at 0.62 eV, where that polarisation's ε₁ rises through zero and ε₂, with the free electrons' part, is 4.7. With such a loss a zero counts only if its width is under a fifth of its energy, and this one's width is 0.10 eV, which depends on the assumed damping. By axis, the lowest plasmons are: 0.62 eV across c and 0.55 eV along c.", "Up to 8 eV, the mean ε₂ of the transitions between bands has a local peak of 17 at 1.6 eV. For light polarised across c, the ε₂ of the transitions between bands is already over 1 at 0.3 eV, the lowest energy that is looked at, so no onset is given. It is over 1 at the plasmon, so no clear window, in which it would stay under 1, opens there.", "At 633 nm, depending on the polarisation, it reflects 46% across c and 43% along c, a contrast of 3 points.", "Between 0.5 and 5 eV, a small sphere of it in water absorbs with its most prominent peak at 0.59 eV, where its cross-section for each volume is 9.8 μm² per μm³ and ε is −3.1 + 5.0i for the polarisation that absorbs most. By 5 eV that cross-section has risen further, to 61. The sphere's plasmon needs ε₁ near −3.5 and a small ε₂.", "From 5.08 eV to 6.14 eV, ε₁ is negative for one polarisation and positive for another, and that is the widest of several such stretches. But to count as hyperbolic it has to be larger in size than ε₂ in both, and no such range is 0.05 eV wide. Within that stretch it comes nearest at 5.32 eV, where ε is −0.84 + 6.7i across c and 0.78 + 6.2i along c."]}, "run_times": {"this_property": ["r²SCAN single point with independent-particle optics (16 atoms, 6×6×6 k-mesh, 236 bands, k·p interpolation between the k-points): 4.2 min on 4 vCPUs (AMD EPYC)."]}}